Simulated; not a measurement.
{"formula": "SnO2", "space_group": "P4_2/mnm", "property": "a dopant's or impurity's charge states, levels and formation energy", "of": {"defect": "W on Sn's site"}, "series": ["Guests on Sn's site in SnO2 (P4_2/mnm)", "W on Sn's site in different crystals"], "results": {"r²SCAN": {"method": {"name": "r²SCAN supercell at one k-point, searched from several starting structures in PBEsol, corrected for its size, and set against HSE06's band edges, with the energies of the states that are stable or nearly so from a larger supercell of 144 atoms", "program": "VASP 6.6.1 for the supercells and the alignment of the band edges, and our DFT code for the host's permittivities, gap in HSE06 and competing phases, with our own scripts for the search, the relaxations and the size correction", "known_error": "As it's run here, against 33 measured levels of 4d and 5d metals on a site (21 in Si or Ge), this method was 0.18 eV off on average, or 14% of the gap (35% at worst), and mostly too high, where guessing mid-gap is 26% off. Any that it didn't find in the gap (5) count as at its edge. That passed our mark. The tests of the method as it's run here weren't blind: the calculation, and our rules for which values count, were refined after results on those cases had been seen, though nothing was fitted to them. Formation energies were checked only for 8 interstitial 3d metals in Si, and were 0.43 eV (16%) from measured ones on average, and mostly too low.", "formation_energies": "They are VASP's, all lowered by 0.34 eV, which is our DFT code's difference from it on single points at a charge of +2, each with its own elements. That is because VASP's PAW files here are lighter. At a charge of +1 the shifted energy still lies about 0.16 eV below our DFT code's. The codes' difference can change with the guest's valence and bonds, so at another charge most of that shift may not apply."}, "values": {"host_band_gap_in_HSE06_eV": 2.85, "stable_charges": [2, 1], "further_charges_may_be_stable": true, "transition_levels": [{"charges": "+2/+1", "above_valence_band_eV": null, "below_conduction_band_eV": null}], "formation_energy_with_fermi_level_at_valence_band_top_eV": {"+2": -4.79, "+1": null}, "formation_energy_with_fermi_level_in_mid_gap_eV": -1.94, "growth_for_these_energies": {"favours_the_defect": "most", "chemical_potentials_from_elements_at_0_K_eV": {"W": -0.93, "Sn": 0.0}, "in_equilibrium_with": ["elemental Sn", "solid W₁₈O₄₉ from the Materials Project"]}, "unpaired_electrons": {"+2": 0, "+1": 1}}, "bader_charges": {"method": "Bader's partition of r²SCAN's density in our DFT code, on VASP's structures and spins, in units of e. They are usually much smaller than formal charges.", "by_the_cell's_charge": {"+2": {"guest": 3.22, "atom_that_it_replaces": 2.63, "nearest_neighbours": [{"element": "O", "count": 6, "mean_charge": -1.22, "in_the_perfect_crystal": -1.31}]}}}, "second_code": {"method": "Our DFT code repeated the stable states in r²SCAN as single points on VASP's structures and spins, with its own PAW files and its own energies of the elements. It then searched each for a lower electronic state, with the spin free and the atoms held. The structures, the band edges, any change in a larger supercell and any hydrogen-like estimate are taken from the first calculation, so those aren't checked. For a localised carrier only the closed shell at its structure was repeated, since its energy is taken from that.", "formation_energy_from_the_elements_in_mid_gap": {"dft_eV": -2.87, "difference_as_percent": -13.6}, "search_by_charge": {"+2": "It found no state more than 0.05 eV lower."}}}, "HSE06": {"method": {"name": "HSE06 supercell at one k-point, with the atoms relaxed from where r²SCAN left them after a search in PBEsol, and corrected for its size, with r²SCAN's changes of energy in a larger supercell of 144 atoms", "program": "Our DFT code, after the semilocal runs in VASP 6.6.1, with our own scripts for the search, the relaxations and the size correction", "known_error": "As it's run here, against 33 measured levels of 4d and 5d metals on a site (21 in Si or Ge), this method was 0.12 eV off on average, or 10% of the gap (32% at worst), and mostly too high, where guessing mid-gap is 26% off. Any that it didn't find in the gap (6) count as at its edge. That passed our mark. The tests of the method as it's run here weren't blind: the calculation, and our rules for which values count, were refined after results on those cases had been seen, though nothing was fitted to them."}, "values": {"host_band_gap_eV": 2.86, "stable_charges": [2, 1, 0], "further_charges_may_be_stable": true, "transition_levels": [{"charges": "+2/+1", "above_valence_band_eV": 1.96, "below_conduction_band_eV": 0.9}, {"charges": "+1/0", "above_valence_band_eV": null, "below_conduction_band_eV": null}], "capture_of_a_carrier": {"charge_before": 1, "captures": "hole", "zero_phonon_line_eV": 1.96, "relaxation_energy_eV": 0.89, "mean_phonon_energy_meV": 79, "huang_rhys_factor": 11.1, "classical_barrier_to_nonradiative_capture_eV": 0.33, "emission_peak_if_radiative_eV": 1.08, "emission_width_at_300_K_eV": 0.65}}, "second_code": {"method": "For a random sample, VASP repeated this study in HSE06 with its own PAW files, from the same structures of r²SCAN's, which it relaxed. It shares the host's gap, the step from the supercell's k-point to the valence-band top, the permittivity and r²SCAN's changes in a larger supercell. It tried only the spins that r²SCAN had, and made no search for a lower state.", "levels_above_valence_band": {"(+2/+1)": {"dft_eV": 1.96, "VASP_eV": 1.79, "difference_as_percent_of_the_gap": -5.9}}, "formation_energy_from_the_elements_in_mid_gap": {"dft_eV": -2.61, "VASP_eV": -2.1, "difference_as_percent": 19.5}}}, "DD-RSH-CAM": {"method": {"name": "DD-RSH-CAM supercell at one k-point, with the atoms relaxed from where r²SCAN left them after a search in PBEsol, and corrected for its size, with r²SCAN's changes of energy in a larger supercell of 144 atoms", "program": "Our DFT code, after the semilocal runs in VASP 6.6.1, with our own scripts for the search, the relaxations and the size correction", "known_error": "As it's run here, against 31 measured levels of 4d and 5d metals on a site (21 in Si or Ge), this method was 0.17 eV off on average, or 13% of the gap (32% at worst), and mostly too high, where guessing mid-gap is 25% off. Any that it didn't find in the gap (6) count as at its edge. That passed our mark. It gave no value for 2 more. The tests of the method as it's run here weren't blind: the calculation, and our rules for which values count, were refined after results on those cases had been seen, though nothing was fitted to them."}, "values": {"host_band_gap_eV": 4.14, "stable_charges": [2, 1, 0], "further_charges_may_be_stable": true, "transition_levels": [{"charges": "+2/+1", "above_valence_band_eV": 2.74, "below_conduction_band_eV": 1.4}, {"charges": "+1/0", "above_valence_band_eV": null, "below_conduction_band_eV": null}]}, "second_code": {"method": "For a random sample, VASP repeated this study in DD-RSH-CAM with its own PAW files, from the same structures of r²SCAN's, which it relaxed. It shares the host's gap, the step from the supercell's k-point to the valence-band top, the permittivity and r²SCAN's changes in a larger supercell. It tried only the spins that r²SCAN had, and made no search for a lower state.", "levels_above_valence_band": {"(+2/+1)": {"dft_eV": 2.74, "VASP_eV": 2.48, "difference_as_percent_of_the_gap": -6.4}}}}}, "formation_energy_from_the_elements_in_mid_gap": {"about": "The guest comes from its element at 0 K, and any atom that it replaces returns to its own, so no compound limits their chemical potentials. The Fermi level is in the middle of HSE06's gap, and each method has its own lowest charge there. The elements have r²SCAN's structures and magnetic orders in each method, but for weak moments and moves worth under 0.05 eV, and any change that r²SCAN found in a larger supercell is added in each. Unless it's noted otherwise, the r²SCAN and rev-vdW-DF2 values are VASP's, shifted by our DFT code's difference from it on single points in r²SCAN. The HSE06 value comes from the same code and supercells as its levels, with no dispersion forces. The rev-vdW-DF2 value comes from single points in VASP on r²SCAN's structures and spins, at each charge within 0.5 eV of the lowest in r²SCAN. HSE06's and rev-vdW-DF2's formation energies haven't been checked against measurements. HSE06's value rests on elemental W, and a hybrid is poorly suited to a metal with partly filled d bands. The shift of VASP's values is 0.34 eV downwards.", "r²SCAN": {"program": "VASP, shifted towards our DFT code", "charge": 2, "energy_eV": -2.87}, "HSE06": {"program": "our DFT code", "charge": 2, "energy_eV": -2.61, "by_charge_with_fermi_level_at_valence_band_top_eV": {"+2": -5.47, "+1": -3.51}}, "rev-vdW-DF2": {"program": "VASP, shifted towards our DFT code", "charge": 2, "energy_eV": -3.14}, "agreement": {"on_the_sign": "they agree", "spread_eV": 0.53, "spread_as_percent_of_the_mean_size": 18}}, "explaining_quantities": {"about": "These are for the first supercell, and the charges that came out stable, except those whose energy is only an estimate. Each functional relaxes from the last one's structure, and stops once it's predicted to gain under 8 meV more (16 in r²SCAN, after its first step), so distances may be a few hundredths of an Å off its own minimum, or still the last one's. One k-point can split bonds that should be equal, by as much as 6% for a soft centre in a narrow gap, and so a splitting of that size doesn't show a real distortion. A guest's move off its site may be false too. Orbitals are Kohn–Sham ones at the supercell's one k-point, which misses the band edges, and count from that functional's own valence-band top with no correction for the cell's charge, so they aren't transition levels. The nearest atoms needn't all be bonded.", "host_band_edges_on_r²SCAN's_structure_with_the_mean_potentials_aligned": {"r²SCAN": {"valence_band_top_eV": 0.0, "conduction_band_bottom_eV": 1.8}, "HSE06": {"valence_band_top_eV": -0.92, "conduction_band_bottom_eV": 1.93}}, "host_static_permittivity_in_r²SCAN_principal_values": [9.6, 12.0, 12.0], "r²SCAN": {"moments_and_shares": "within VASP's atomic spheres", "nearest_atoms_of_the_replaced_atom_Å": {"O": [2.06, 2.06, 2.07, 2.07, 2.07, 2.07]}, "by_charge": {"+2": {"no_atom_moved_in_this_functional": true, "nearest_atoms_Å": {"O": [1.92, 1.92, 1.93, 1.93, 1.95, 1.95]}, "guest_off_its_site_Å": 0.0, "largest_move_of_a_host_atom_Å": 0.16, "the_cell's_moment_μB": 0, "highest_filled_orbital": {"eV": -0.21, "percent_on_the_guest": 0}, "lowest_empty_orbital": {"eV": 1.83, "percent_on_the_guest": 67}}, "+1": {"is_settled": false, "nearest_atoms_Å": {"O": [1.96, 1.96, 1.99, 1.99, 1.99, 1.99]}, "guest_off_its_site_Å": 0.0, "largest_move_of_a_host_atom_Å": 0.1, "percent_of_the_trapped_carrier_on_the_guest": 73}}}, "HSE06": {"moments_and_shares": "Hirshfeld's and Voronoi's, in our DFT code", "nearest_atoms_of_the_replaced_atom_Å": {"O": [2.06, 2.06, 2.06, 2.06, 2.06, 2.06]}, "by_charge": {"+2": {"nearest_atoms_Å": {"O": [1.91, 1.91, 1.92, 1.92, 1.94, 1.95]}, "guest_off_its_site_Å": 0.0, "largest_move_of_a_host_atom_Å": 0.16, "the_cell's_moment_μB": 0, "highest_filled_orbital": {"eV": -0.19, "percent_on_the_guest": 0}, "lowest_empty_orbital": {"eV": 3.21, "percent_on_the_guest": 49}}, "+1": {"nearest_atoms_Å": {"O": [1.95, 1.95, 1.98, 1.98, 1.99, 1.99]}, "guest_off_its_site_Å": 0.01, "largest_move_of_a_host_atom_Å": 0.11, "the_cell's_moment_μB": 1, "moment_on_the_guest_μB": 0.77, "highest_filled_orbital": {"eV": 1.76, "percent_on_the_guest": 58}, "lowest_empty_orbital": {"eV": 3.89, "percent_on_the_guest": 1}}}}, "DD-RSH-CAM": {"moments_and_shares": "Hirshfeld's and Voronoi's, in our DFT code", "nearest_atoms_of_the_replaced_atom_Å": {"O": [2.06, 2.06, 2.06, 2.06, 2.07, 2.07]}, "by_charge": {"+2": {"nearest_atoms_Å": {"O": [1.9, 1.9, 1.91, 1.91, 1.94, 1.94]}, "guest_off_its_site_Å": 0.0, "largest_move_of_a_host_atom_Å": 0.17, "the_cell's_moment_μB": 0, "highest_filled_orbital": {"eV": -0.18, "percent_on_the_guest": 0}, "lowest_empty_orbital": {"eV": 4.69, "percent_on_the_guest": 47}}, "+1": {"nearest_atoms_Å": {"O": [1.95, 1.95, 1.98, 1.98, 1.99, 1.99]}, "guest_off_its_site_Å": 0.0, "largest_move_of_a_host_atom_Å": 0.12, "the_cell's_moment_μB": 1, "moment_on_the_guest_μB": 0.8, "highest_filled_orbital": {"eV": 1.92, "percent_on_the_guest": 58}, "lowest_empty_orbital": {"eV": 5.25, "percent_on_the_guest": 1}}}}}, "structure": {"host": {"relaxed_in": "r²SCAN", "relaxed_by": "our DFT code", "cell": {"a": 4.759, "c": 3.201}, "sites": [["Sn", "2a", 0, 0, 0], ["O", "4f", 0.3059, 0.3059, 0]], "starting_structure": "a measured one from the Crystallography Open Database"}, "defect_in_r²SCAN": {"supercell_vectors_Å": [[9.519, 0.0, 0.0], [0.0, 9.519, 0.0], [0.0, 0.0, 9.603]], "the_16_nearest_atoms_from_the_guest_by_charge_Å": {"+2": [["O", -0.9, 0.89, 1.45], ["O", 0.89, -0.89, 1.45], ["O", 0.89, -0.89, -1.45], ["O", -0.89, 0.89, -1.46], ["O", 1.38, 1.38, 0.0], ["O", -1.38, -1.38, 0.0], ["Sn", 0.0, 0.0, -3.22], ["Sn", 0.0, 0.0, 3.22], ["O", -1.47, 3.31, 0.0], ["O", -3.31, 1.47, 0.0], ["O", 3.31, -1.47, 0.0], ["O", 1.47, -3.31, 0.0], ["Sn", -2.39, -2.39, 1.61], ["Sn", 2.39, 2.39, 1.61], ["Sn", -2.39, -2.39, -1.61], ["Sn", 2.39, 2.39, -1.61]], "+1, not settled": [["O", 1.38, 1.38, 0.0], ["O", -1.38, -1.38, 0.0], ["O", -0.89, 0.89, 1.53], ["O", 0.89, -0.89, 1.53], ["O", 0.9, -0.9, -1.53], ["O", -0.9, 0.9, -1.53], ["Sn", 0.0, 0.0, -3.21], ["Sn", 0.0, 0.0, 3.22], ["O", -3.31, 1.46, 0.0], ["O", -1.46, 3.31, 0.0], ["O", 1.46, -3.31, 0.0], ["O", 3.31, -1.46, 0.0], ["Sn", 2.38, -2.38, -1.59], ["Sn", -2.38, 2.38, -1.59], ["Sn", -2.38, 2.39, 1.59], ["Sn", 2.39, -2.39, 1.59]]}}}, "notes": {"on all the methods": ["Charges from +2 to 0 were calculated, in a supercell of 72 atoms whose images lie 9.5 Å apart. There, at one mean-value k-point, away from Γ, VASP relaxed 15 defect structures with PBEsol, and then, with r²SCAN, the best at each charge that the defect held. A relaxation stops, often at its first step in the second functional, once it is predicted to gain under 4 meV more in the first or 8 meV in the second (16 after its first step), and that gain is counted. One that runs out of steps may have up to 50 meV left. The size correction (after Kumagai and Oba) uses a static permittivity of 9.6 to 12.0 by axis. Of the structures in PBEsol, 4 began from random distortions, at a charge of +2. Where PBEsol left other forms near the best there, the lowest few were relaxed in r²SCAN too. That stage found no clearly lower state that is counted.", "Only the nearest neighbours are listed, so longer bonds may be left out.", "Every value leaves out spin–orbit coupling, which in r²SCAN hardly changes the host's gap. It is strong in the 5d shell of W, so any level or spin that involves that shell is less sure.", "The host was relaxed with its symmetry kept. On a coarser k-mesh that both codes took, VASP's gap with the supercell's PAW files differs from our DFT code's in HSE06 by −0.016 eV (−0.5%), and in DD-RSH-CAM by −0.038 eV (−0.9%).", "DD-RSH-CAM's share of exact exchange comes from the electronic permittivity in r²SCAN, and wasn't made self-consistent. Fitted to the screening in the random-phase approximation on r²SCAN's bands, its inverse range is 1.46 Å⁻¹.", "The search can still miss a lower structure. In 91 settled defects of a random sample, twelve further random starting structures at each charge that they held lowered the least energy at some Fermi level by over 0.1 eV in 11, in r²SCAN's first supercell. The median of those falls was 0.4 eV (17% of the gap), and the largest 1.9 eV. Counting unstable charges too, 27 of 424 states fell by over 0.1 eV. This record's values include no such further random structures.", "To scale any error here, 0.1 eV is 3.5% of this crystal's gap in HSE06. The tests and other runs of ours that the methods' notes cite mostly used earlier builds of the programs."], "on r²SCAN": ["Aligned by the mean electrostatic potential, HSE06's valence-band top lies 0.92 eV below r²SCAN's, and its conduction-band bottom 0.13 eV above r²SCAN's, whose gap is 1.80 eV with the supercell's settings. Unless it is said below, a deep level stays put while those edges move, so its depth changes by that edge's shift.", "With r²SCAN, VASP also relaxed the states that are stable or nearly so in a larger supercell, of 144 atoms whose images lie 13.5 Å apart, and corrected them likewise. That changed their energies by +0.12 eV at +2 and 0.00 eV at +1 with the electron trapped. The results include those changes, while the structures are the first cell's. Any other charge takes the change of the nearest one that was repeated without a trapped carrier. Counting from the valence-band top, the first cell alone gave (+2/+1) at 1.65 eV; (+1/0) not settled. Not all of that is settled. A still larger cell might move (+2/+1) and the formation energy by up to as much again, either way.", "It isn't known whether the defect can turn negative.", "At a charge of +2, it has 6 O at 1.92 to 1.95 Å, where Sn had 6 O at 2.06 Å. At a charge of +1 the defect has the localised electron. 73% of its orbital is on one W. The W's 6 bonds to O, of 1.92 to 1.95 Å, lengthen by between 0.00 and 0.07 Å.", "The following capture's numbers are only for information, and aren't settled, since the energy of one of its two charges isn't. At a charge of +1 the defect can capture a hole from the valence-band top, which frees 1.53 eV. The atoms then move, by 1.2 amu^½ Å in mass-weighted distance, and give 0.67 eV to phonons, so the emission peaks at 0.86 eV. That relaxation includes its change of −0.08 eV from the first supercell to the larger one in r²SCAN, since that cell changed the two charges' energies unequally. Of the first supercell's 0.75 eV, 0.34 eV is the correction for the cell's size, mostly for the ions' polarisation beyond it. The motion and its forces are only those within the cell. By the forces that set off that motion, the phonons' mean energy is 78 meV, and so the Huang–Rhys factor is 8.6. That makes the band 0.54 eV wide at half its height in the cold, and 0.57 eV at 300 K. The two states' parabolas cross 0.27 eV up, which is the classical barrier to capture without light. Any error in HSE06's gap passes into these energies.", "Where W has a partly filled d or f shell, its levels are less sure, since r²SCAN misplaces such a shell.", "These further numbers aren't settled. By r²SCAN's own states, at +2, +1 and 0, without the trapped one, (+1/0) lies 0.91 eV inside the conduction band.", "At a charge of +1 the electron settles deeply on W, whose empty levels r²SCAN may put far too low, so that charge's energy and levels aren't settled. Whether a charge more negative than +1 is stable isn't known, since that turns on an energy that this method can't give.", "These numbers aren't settled, and are only for information. With the Fermi level at the valence-band top, the formation energy came out at −3.27 eV at a charge of +1 and −0.44 eV or less at 0. A bound isn't a run's energy, but that of the next charge with a weakly bound carrier added. A localised carrier's energy is from an orbital of the distorted cell without it, and moves with its band edge from r²SCAN to HSE06. Counted from the valence-band top, the runs put the level (+2/+1) at 1.53 eV.", "O₂ is taken as no richer than at 1000 K and 1 bar, and all else is at 0 K. With the Fermi level less than 2.40 eV above the valence-band top its energy is below zero, so it would form until it had pushed the Fermi level back.", "HSE06 often makes so wide a gap too narrow, by a few tenths of an eV or, in the widest, by over 2 eV, so levels may lie further from one edge or both than is given, and one just inside the true gap may be missed. The edges' error also passes into the formation energies of charged states, and of those with a shallow or localised carrier.", "The chemical potentials rest on energies at 0 K in r²SCAN, by our DFT code, of the elements, the host and any competing phases, each relaxed within its symmetry and searched for lower magnetic states in small cells. Those phases were picked from lists of known and predicted crystals by earlier calculations and learned potentials' estimates, so one may have been missed. Unmeasured cells that seem to be only the host with a little of the guest weren't counted."], "on HSE06": ["Our DFT code then relaxed the perfect cell and four of the defect's structures in HSE06, on the same lattice. The perfect cell's atoms hardly moved. The valence-band top and the gap of 2.86 eV are HSE06's by our DFT code for the crystal's own cell, whose atoms were relaxed likewise, but on a k-mesh and with its symmetry kept. That widened the gap by 0.01 eV.", "At each structure's end our DFT code searched for a lower electronic state, with the net spin free. The atoms were held in that search, so it can miss a state that is lower only once they have moved. At a charge of 0 the state that counts is that search's, with two unpaired electrons, and lies 0.26 eV below the state with no net spin from which the search began, which is part of its gain on relaxing.", "With r²SCAN, VASP also relaxed the states that are stable or nearly so in a larger supercell, of 144 atoms whose images lie 13.5 Å apart, and corrected them likewise. That changed their energies by +0.12 eV at +2 and 0.00 eV at +1. HSE06 wasn't run in that cell, and its energies at those charges are given the same changes. A still larger cell might move a level by up to as much again, either way. Any other charge takes the change of the nearest one that was repeated without a trapped carrier. Where its own electron is spread and not trapped, that state takes the change of the one without it.", "As the Fermi level rises through the gap, the defect's charge goes from +2 to +1, then 0. (+2/+1) lies 1.96 eV above the valence-band top and 0.90 eV below the conduction-band bottom. (+1/0) isn't settled: at a charge of 0, a further electron may well be held like the one before it, but this method can't show by how much. It isn't known whether the defect can turn negative.", "Counting from the valence-band top, the study from r²SCAN's energies, in HSE06's gap of 2.85 eV on r²SCAN's structure, has (+2/+1) at 1.53 eV; (+1/0) not settled. That study's energy at a charge of +1 isn't plain r²SCAN's, whose self-interaction tends to spread a carrier. The trapped electron's energy is taken from its orbital, as calculated in the same structure without that carrier. Not all of that study's levels are settled.", "At a charge of +2, it has 6 O at 1.91 to 1.95 Å, where Sn had 6 O at 2.06 Å. At a charge of +1, with one unpaired electron and 76% of the atoms' spin on one W, it has 6 O at 1.95 to 1.99 Å, where Sn had 6 O at 2.06 Å.", "The defect's own relaxation in HSE06 gained 0.01 eV at +2, 0.01 eV at +1 and 0.31 eV at 0. With self-interaction taken out, the study in r²SCAN traps an electron 1.33 eV from the conduction-band bottom, at a charge of +1. Methods can differ by half an eV or more on such a carrier, even on one structure.", "At a charge of +1 the defect can capture a hole from the valence-band top, which frees 1.96 eV. The atoms then move, by 1.3 amu^½ Å in mass-weighted distance, and give 0.89 eV to phonons, so the emission peaks at 1.08 eV. Of that relaxation, 0.38 eV is the correction for the cell's size, mostly for the ions' polarisation beyond it. The motion and its forces are only those within the cell. By the forces that set off that motion, the phonons' mean energy is 79 meV, and so the Huang–Rhys factor is 11. That makes the band 0.62 eV wide at half its height in the cold, and 0.65 eV at 300 K. The two states' parabolas cross 0.33 eV up, which is the classical barrier to capture without light. Any error in HSE06's gap passes into these energies. Stiff modes rule the phonons' mean energy, so the Huang–Rhys factor is a lower bound. This isn't the light of a transition within W's own d or f shells, which wasn't calculated. This hybrid's light, as it's calculated here, wasn't checked against measurement.", "Where W has a partly filled d or f shell, its levels are less sure, since its starting structures and spins come from semilocal functionals, and a hybrid too can misplace such a shell.", "These further numbers aren't settled. By HSE06's own states, at +2, +1 and 0, (+1/0) lies 0.90 eV inside the conduction band.", "HSE06 often makes so wide a gap too narrow, by a few tenths of an eV or, in the widest, by over 2 eV, so levels may lie further from one edge or both than is given, and one just inside the true gap may be missed."], "on DD-RSH-CAM": ["In DD-RSH-CAM the two codes differ on the level (+2/+1) by 0.27 eV, or 6% of the gap.", "Our DFT code then relaxed the perfect cell and four of the defect's structures in DD-RSH-CAM, on the same lattice. The perfect cell's atoms moved by up to 0.01 Å, which gained 0.02 eV, and the defect's structures were given the same moves beforehand. The valence-band top and the gap of 4.14 eV are DD-RSH-CAM's by our DFT code for the crystal's own cell, whose atoms were relaxed likewise, but on a k-mesh and with its symmetry kept. That widened the gap by 0.02 eV. DD-RSH-CAM's share of exact exchange falls from 100% at short range to 24% at long range, which is the inverse of the crystal's electronic permittivity, and is half way between at 0.3 Å.", "At each structure's end our DFT code searched for a lower electronic state, with the net spin free. The atoms were held in that search, so it can miss a state that is lower only once they have moved. At a charge of 0 the state that counts is that search's, with two unpaired electrons, and lies 0.50 eV below the state with no net spin from which the search began, which is part of its gain on relaxing.", "With r²SCAN, VASP also relaxed the states that are stable or nearly so in a larger supercell, of 144 atoms whose images lie 13.5 Å apart, and corrected them likewise. That changed their energies by +0.12 eV at +2 and 0.00 eV at +1. DD-RSH-CAM wasn't run in that cell, and its energies at those charges are given the same changes. A still larger cell might move a level by up to as much again, either way. Any other charge takes the change of the nearest one that was repeated without a trapped carrier. Where its own electron is spread and not trapped, that state takes the change of the one without it.", "It isn't known whether the defect can turn negative.", "Counting from the valence-band top, the study from r²SCAN's energies, in HSE06's gap of 2.9 eV, has (+2/+1) at 1.53 eV; (+1/0) not settled. That puts (+2/+1) 1.33 eV below HSE06's conduction-band bottom. That study's energy at a charge of +1 isn't plain r²SCAN's, whose self-interaction tends to spread a carrier. The trapped electron's energy is taken from its orbital, as calculated in the same structure without that carrier. Not all of that study's levels are settled.", "At a charge of +2, it has 6 O at 1.90 to 1.94 Å, where Sn had 6 O at 2.06 Å. At a charge of +1, with one unpaired electron and 78% of the atoms' spin on one W, it has 6 O at 1.95 to 1.99 Å, where Sn had 6 O at 2.06 Å.", "The defect's own relaxation in DD-RSH-CAM gained 0.03 eV at +2, 0.02 eV at +1 and 0.69 eV at 0. With self-interaction taken out, the study in r²SCAN traps an electron 1.33 eV from the conduction-band bottom, at a charge of +1. Methods can differ by half an eV or more on such a carrier, even on one structure.", "Of that relaxation, 0.39 eV is the correction for the cell's size, mostly for the ions' polarisation beyond it. The motion and its forces are only those within the cell. By the forces that set off that motion, the phonons' mean energy is 81 meV, and so the Huang–Rhys factor is 11. That makes the band 0.65 eV wide at half its height in the cold, and 0.68 eV at 300 K. The two states' parabolas cross 0.89 eV up, which is the classical barrier to capture without light. Any error in DD-RSH-CAM's gap passes into these energies. Stiff modes rule the phonons' mean energy, so the Huang–Rhys factor is a lower bound. This isn't the light of a transition within W's own d or f shells, which wasn't calculated. This hybrid's light, as it's calculated here, wasn't checked against measurement.", "Where W has a partly filled d or f shell, its levels are less sure, since its starting structures and spins come from semilocal functionals, and a hybrid too can misplace such a shell.", "These further numbers aren't settled. By DD-RSH-CAM's own states, at +2, +1 and 0, (+1/0) lies 0.37 eV inside the conduction band.", "In our tests on oxides of Zn, Cd or main-group metals, DD-RSH-CAM's gap was usually wider than the measured one, in nine of them by 0.7 eV on average. So this gap may be too wide, and levels may lie nearer one edge or both than is given."]}, "run_times": ["HSE06 single point, with a search for lower states, in our DFT code (72 atoms): 282 s on 8 vCPUs (AMD EPYC).", "HSE06 relaxation, with a search for lower states, in our DFT code (72 atoms): 135 s on 8 vCPUs (AMD EPYC).", "HSE06 band edges of the host in our DFT code (6 atoms): 7 s on 16 vCPUs (AMD EPYC).", "HSE06 relaxation of the host's own cell in our DFT code (6 atoms): 16 s on 8 vCPUs (AMD EPYC).", "HSE06 band edges of the host in our DFT code (6 atoms): 15 s on 8 vCPUs (AMD EPYC).", "HSE06 relaxation, with a search for lower states, in our DFT code, 4 runs (72 atoms): 14 to 41 s each on one H200.", "DD-RSH-CAM single point, with a search for lower states, in our DFT code (72 atoms): 334 s on 8 vCPUs (AMD EPYC).", "DD-RSH-CAM relaxation, with a search for lower states, in our DFT code (72 atoms): 217 s on 8 vCPUs (AMD EPYC).", "DD-RSH-CAM band edges of the host in our DFT code (6 atoms): 11 s on 16 vCPUs (AMD EPYC).", "DD-RSH-CAM relaxation of the host's own cell in our DFT code (6 atoms): 16 s on 8 vCPUs (AMD EPYC).", "DD-RSH-CAM band edges of the host in our DFT code (6 atoms): 15 s on 8 vCPUs (AMD EPYC).", "DD-RSH-CAM relaxation, with a search for lower states, in our DFT code, 4 runs (72 atoms): 22 to 71 s each on one H200.", "HSE06 single point, with a search for lower states, in our DFT code (72 atoms): 10 s on one H200.", "DD-RSH-CAM single point, with a search for lower states, in our DFT code (72 atoms): 12 s on one H200.", "HSE06 single point of a reference in our DFT code, 2 runs (1 to 2 atoms): 19 to 22 s each on 8 vCPUs (AMD EPYC).", "r²SCAN single point, with a search for lower states, in our DFT code, 3 runs (72 atoms): 32 to 39 s each on 8 vCPUs (AMD EPYC).", "r²SCAN single point of a reference in our DFT code, 2 runs (1 to 2 atoms): 3 to 4 s each on 8 vCPUs (AMD EPYC)."]}